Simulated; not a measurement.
{"material": "amorphous In₄₇Zn₃₀Ga₂₃ oxide", "nominal_atomic_percent": {"Ga": 9.79, "In": 20.0, "O": 57.45, "Zn": 12.77}, "how_its_cells_were_made": "The learned potential PET-MAD-S 1.6 cooled 6 melts of about 101 atoms (starting temperature 3400 to 3700 K) at 74 to 81 K/ps, with its pressure corrected to DFT's, to 45% of their starting temperature, and then to 300 K in a few ps. VASP, in r²SCAN+rVV10 without spin, then relaxed each glass's atoms and volume at 0 K. Springs kept the hot anions from pairing. So fast a quench leaves more disorder than a real glass has, and the composition may really crystallise or unmix.", "cells": 6, "density": {"method": "The volume that VASP's r²SCAN+rVV10 gave after the learned potential's quench.", "known_error": "It was 4% from the measured density (root mean square) in 45 oxide glasses and dense films.", "g_per_cm3": 6.21}, "thermal_conductivity": {"method": "Calculated by the harmonic theory of Allen and Feldman, in r²SCAN+rVV10 without spin, by our plane-wave PAW DFT code. That relaxed each cell's atoms again at its volume, to 0.003 eV/Å, and found its force constants by perturbation theory, at 500 eV and Γ. They were interpolated to 4×4×4 wavevectors, with the long-ranged forces of the Born charges. A mode's diffusivity sums its couplings to the others by the heat flux, and we gave that sum's delta function a Gaussian's standard deviation of 0.96 to 1 meV, which is four spacings of the lower half of the modes. The modes have Bose–Einstein statistics, and the structure is frozen at every temperature. Anharmonicity, the long free paths of sound waves, any electrons' heat and a film's interfaces are left out.", "known_error": "It usually reads low, and it failed its check on films. For about 55 bulk oxide glasses at room temperature, it gave a median 0.8 of the measured value, and 0.65 to 1.1 for eight in ten. About a quarter of those were measured as diffusivities, which we multiplied by our own heat capacities. For 19 oxide and nitride films the median was 0.8 too, but that range was 0.5 to 1.6, and it predicted the changes between one laboratory's films no better than assuming none. In–Zn and In–Ga–Zn oxides read 0.45 to 0.75, and no oxide of Hf or Zr could be checked. Other temperatures are nearly unchecked, and the cold values can be much lower still, as Si₃N₄'s was at 100 K.", "numerical_tests": "In tests on three to fourteen oxide cells each, other k-points, a higher cutoff or HSE06 moved the value at 300 K by under 2%. Twice the atoms moved Al₂O₃'s by 2%, and SiO₂'s by −1 ± 8%. VASP's force constants, with our own sum, agreed within 3% in two cells.", "at_300_k_w_per_m_k": 0.781, "its_standard_error_over_the_cells": 0.01, "by_cell_at_300_k_w_per_m_k": {"1": 0.781, "2": 0.787, "3": 0.726, "4": 0.783, "5": 0.826, "6": 0.785}, "thermal_diffusivity_at_300_k_mm2_per_s": 0.303, "by_temperature_w_per_m_k": {"100 K": 0.452, "150 K": 0.586, "200 K": 0.677, "250 K": 0.739, "300 K": 0.781, "400 K": 0.832, "500 K": 0.859, "600 K": 0.875}}, "minimum_thermal_conductivity": {"method": "Cahill and Pohl's formula, for comparison, with the speeds of sound from Voigt's averages of VASP's r²SCAN+rVV10 elastic constants. For those a learned potential proposed how the ions follow a strain.", "known_error": "For about 75 oxides and nitrides, the value at 300 K was a median 1.0 times the measured one, and 0.7 to 1.6 for eight in ten. Such cells' Young's moduli average about a fifth under the measured ones, so the speeds are probably a tenth low.", "longitudinal_and_transverse_speeds_km_per_s": [4.96, 2.5], "at_300_k_w_per_m_k": 0.92, "at_high_temperature_w_per_m_k": 1.0}, "thermodynamics": {"method": "Our harmonic sums over the same r²SCAN+rVV10 modes of our DFT code, at constant volume.", "known_error": "They weren't checked against measurements. They leave out anharmonicity, expansion, the glass transition and the configurational entropy.", "heat_capacity_j_per_g_k": {"100 K": 0.189, "150 K": 0.272, "200 K": 0.336, "250 K": 0.382, "300 K": 0.415, "400 K": 0.456, "500 K": 0.479, "600 K": 0.492}, "vibrational_entropy_at_300_k_j_per_k_and_mole_of_atoms": 22.1, "zero_point_energy_mev_per_atom": 61.6}, "vibrations": {"method": "Our sums over the same harmonic r²SCAN+rVV10 modes and Allen–Feldman diffusivities of our DFT code, with the cells pooled. A participation ratio is 1 where all atoms share a mode's energy equally.", "known_error": "They weren't checked against measurements. In four cells of various glasses, VASP's wavenumbers agreed within about 5 cm⁻¹ (root mean square). So small a cell describes the lowest band poorly, and overstates a localised mode's participation ratio.", "columns": ["per cent of the modes", "their mean diffusivity in mm²/s", "per cent of the conductivity at 300 K", "their mean participation ratio at Γ", "per cent of the infrared intensity at Γ, by the Born charges of every cell"], "by_wavenumber_per_cm": {"0 to 50": [1.9, 0.823, 6.4, 0.15, 0.2], "50 to 100": [9.7, 0.458, 18.3, 0.29, 1.3], "100 to 150": [12.6, 0.398, 20.3, 0.33, 2.1], "150 to 200": [10.1, 0.362, 14.5, 0.37, 3.7], "200 to 250": [8.6, 0.275, 9.0, 0.37, 5.1], "250 to 300": [7.1, 0.193, 5.0, 0.34, 7.4], "300 to 350": [6.4, 0.18, 4.0, 0.27, 10.8], "350 to 400": [6.2, 0.213, 4.2, 0.25, 15.8], "400 to 450": [6.4, 0.252, 4.9, 0.26, 17.4], "450 to 500": [6.4, 0.249, 4.4, 0.27, 12.6], "500 to 550": [6.5, 0.222, 3.7, 0.25, 7.9], "550 to 600": [6.2, 0.19, 2.7, 0.21, 5.7], "600 to 650": [5.0, 0.155, 1.6, 0.17, 4.4], "650 to 700": [4.0, 0.101, 0.8, 0.1, 3.1], "700 to 750": [2.2, 0.042, 0.2, 0.05, 1.8], "750 to 800": [0.7, 0.013, 0.0, 0.03, 0.7], "800 to 850": [0.1, 0.006, 0.0, 0.01, 0.1]}}, "dielectric_response": {"method": "Perturbation theory in r²SCAN+rVV10 by our DFT code, on a shifted 2×2×2 mesh, with the ions' part from the harmonic modes at Γ. One soft mode can dominate that part in a cell, so these are medians over every cell.", "known_error": "These weren't themselves checked against measurements. In 356 oxide cells both constants were a median 2% above those of a method in VASP, whose static constant erred by about 25% against measured oxides. That one was 1.6 to 1.8 times too high for five of nine films with much La or Zr, and only 0.4 to 0.6 of the four highest measured constants, those of Nb₂O₅, SrTa₂O₆, LaLuO₃ and a bismuth borate.", "electronic_dielectric_constant": 4.25, "static_dielectric_constant": 13.9, "mean_born_charges_e": {"Ga": 2.95, "In": 3.22, "O": -2.09, "Zn": 2.13}}, "run_times": ["r²SCAN+rVV10 relaxation, perturbation theory with a field and Allen–Feldman sums in our DFT code, 6 runs (99 to 101 atoms): 639 to 751 s each on 16 vCPUs (AMD EPYC)."]}